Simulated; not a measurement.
{"formula": "Y2Ni3IrGa4", "space_group": "P-4m2", "property": "Bader charges", "method": {"name": "r²SCAN, with Bader's analysis of the density", "program": "our DFT code", "known_error": "In our tests on over 100 crystals, our DFT code's and VASP's mean charges of an element differed by 0.01 e in the median, and by about 0.3 e at most, in perchlorates, where our DFT code's match a calculation with all the electrons."}, "notes": ["Sites are numbered by element in the order of the structure's list, and are given only where an element's atoms differ by 0.05 e or more.", "A Bader charge is not an oxidation state: in a salt it's usually smaller, and in an alloy it also counts how the atoms share the space.", "Our own script averages the atoms' charges, and gives any maximum of the density on a bond between two like atoms of a non-metal or metalloid to those atoms.", "Electrons between the atoms, as in an electride, count as an atom's unless the density has a maximum there.", "The values leave out spin–orbit coupling."], "structure": {"cell": {"a": 4.071, "c": 9.878}, "sites": [["Y", "2g", 0, 0.5, 0.2508], ["Ni", "1a", 0, 0, 0], ["Ni", "2g", 0, 0.5, 0.6277], ["Ir", "1b", 0.5, 0.5, 0], ["Ga", "1c", 0.5, 0.5, 0.5], ["Ga", "1d", 0, 0, 0.5], ["Ga", "2g", 0, 0.5, 0.8635]], "relaxed_in": "r²SCAN", "starting_structure": "a calculated one from the Alexandria database"}, "values": {"mean_charges_e": {"Y": 1.77, "Ni": -0.68, "Ir": -1.32, "Ga": -0.05}, "charges_of_unlike_sites_e": {"Ni1": -0.3, "Ni2": -0.87, "Ga1": -0.1, "Ga2": -0.09, "Ga3": 0.0}, "mean_basin_volumes_Å3": {"Y": 15.2, "Ni": 16.0, "Ir": 22.8, "Ga": 15.6}}, "ground_state": {"method": "r²SCAN", "program": "our DFT code", "energy_above_hull_meV_per_atom": 19, "magnetic_order": "none"}, "run_times": {"this_property": ["Our DFT code, r²SCAN single point with Bader charges (10 atoms, 576 k-points): 86 s on 4 vCPUs (Intel Xeon)."]}}